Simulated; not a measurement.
{"formula": "HfSnS3", "space_group": "Pnma", "property": "point defect", "of": {"defect": "V on Hf's site"}, "method": {"name": "HSE06 supercell at one k-point, with the atoms held where r²SCAN+rVV10 left them after a search in PBEsol, and corrected for its size", "program": "VASP 6.6.1, with our DFT code for the band gap and the permittivities, and pydefect 0.10.1 for the correction", "known_error": "Twelve levels of V to Ni in five semiconductors, none an oxide or halide, lay 0.2 eV too near the valence band on average and up to 0.75."}, "notes": ["Charges from +1 to −3 were calculated, in a supercell of 60 atoms whose images lie 9.9 Å apart. There, at one mean-value k-point, away from Γ, VASP relaxed 27 defect structures with PBEsol, and then, with r²SCAN+rVV10, the best at each charge that the defect held. A relaxation stops, often at its first step in the second functional, once it is predicted to gain under 4 meV more in the first or 8 meV in the second, and that gain is counted. One that runs out of steps may have up to 50 meV left. The size correction (after Kumagai and Oba) uses a static permittivity of 15 to 28 by axis.", "Where V has a partly filled d or f shell, its levels are less sure, since its structures and spins come from semilocal functionals, and a hybrid too can misplace such a shell.", "Only the nearest neighbours are listed, so longer bonds may be left out.", "The remaining notes are on the crystal's structure and ground state.", "The gap in r²SCAN+rVV10 is typically 20 to 30% too narrow, by our tests."], "values": {"host_band_gap_eV": 1.67, "stable_charges": [0, -1, -2], "transition_levels": [{"charges": "0/-1", "above_valence_band_eV": 0.2, "below_conduction_band_eV": 1.47}, {"charges": "-1/-2", "above_valence_band_eV": 1.3, "below_conduction_band_eV": 0.37}]}, "structure": {"cell": {"a": 9.232, "b": 3.694, "c": 13.888}, "sites": [["Hf", "4c", 0.1604, 0.25, 0.0498], ["Sn", "4c", 0.0439, 0.25, 0.6712], ["S", "4c", 0.0142, 0.25, 0.8933], ["S", "4c", 0.1723, 0.25, 0.4942], ["S", "4c", 0.2691, 0.25, 0.2158]], "relaxed_in": "r²SCAN+rVV10", "starting_structure": "a measured one from the Crystallography Open Database"}, "ground_state": {"method": "r²SCAN+rVV10", "program": "our DFT code", "energy_above_hull_meV_per_atom": 0, "magnetic_order": "none"}, "notes_on_the_results": {"notes": ["VASP then ran HSE06 on five of the defect's structures and on the perfect cell, with the atoms held. Those are the states that were stable in r²SCAN or might become so, with any other spin that lay lowest in PBEsol but that neither of the two could hold, and the hybrid hasn't tested any other charge. The valence-band top is the perfect cell's highest level, moved by r²SCAN's step from its k-point to the true top, and the gap of 1.7 eV is HSE06's by our DFT code. These values leave out spin–orbit coupling, which hardly changes the ground state's gap.", "As the Fermi level rises through the gap, the defect's charge goes from 0 to −1, then −2. (0/−1) lies 0.20 eV above the valence-band top and 1.47 eV below the conduction-band bottom. (−1/−2) lies 1.30 eV above the valence-band top and 0.37 eV below the conduction-band bottom. No positive state was found to be stable in the gap (though the crossing (+1/0) lies only 0.48 eV inside the valence band).", "Counting from the valence-band top, the study from r²SCAN+rVV10's energies, in the same gap, has (0/−1) at 0.51 eV; (−1/−2) at 1.23 eV.", "At a charge of 0, with one unpaired electron and 78% of the atoms' spin on one V, it has 6 S at 2.29 to 2.50 Å, where Hf had 6 S at 2.51 to 2.58 Å. At a charge of −1, with two unpaired electrons and 93% of the atoms' spin on one V, it has 6 S at 2.40 to 2.53 Å, where Hf had 6 S at 2.51 to 2.58 Å. At a charge of −2, with three unpaired electrons and 93% of the atoms' spin on one V, it has 6 S at 2.49 to 2.57 Å, where Hf had 6 S at 2.51 to 2.58 Å.", "In HSE06 some of the charge is in a band at a charge of −3, so that state is left out."]}, "run_times": {"this_property": ["Our DFT code, r²SCAN single point, 2 runs (20 atoms): 7 s (20 k-points) and 30 s (84 k-points) on 4 vCPUs (AMD EPYC).", "Our DFT code, r²SCAN single point with band energies, 2 runs (20 atoms, 20 k-points): 11 s (bands at 20 k-points) and 14 s (bands at 92 k-points) on 16 vCPUs (AMD EPYC).", "Our DFT code, HSE06 single point with band energies (20 atoms, 32 k-points, bands at 4 k-points): 3.8 min on 32 vCPUs (AMD EPYC).", "Our DFT code, r²SCAN single point with band energies (20 atoms, 48 k-points, bands at 4 k-points): 32 s on 4 vCPUs (AMD EPYC).", "Our DFT code, r²SCAN DFPT Γ-point phonons, permittivity and Born charges with their ground state (20 atoms, 60 k-points, further k-points of its own for the field's response): 3.5 min on 16 vCPUs (AMD EPYC).", "pydefect, finite-size charge corrections, 33 runs: 2 to 3 s each on 4 vCPUs, summing to 74 s.", "Its runs, timed or not, include those on the perfect crystal, and the semilocal search for the defect's structures."]}}